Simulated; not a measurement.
{"formula": "CuSc6S5", "space_group": "C2/m", "property": "electric field gradients and quadrupole couplings", "method": {"name": "r²SCAN", "program": "dft", "known_error": "In our tests on 74 crystals, 83 quadrupole couplings of various elements lay typically 10% from the measured ones, and within 25% four times in five, though small ones can be far off."}, "notes": ["The gradients are for atoms at rest. Vzz is the tensor's principal value of largest size. A coupling is the size of eQVzz/h, for the isotope's tabulated quadrupole moment Q (Stone, IAEA, INDC(NDS)-0833, 2021). A site's number counts its element's sites in the structure's order."], "caution": "Some of these results are doubtful; see the notes after them.", "values": {"sites": {"Cu": {"Vzz_1e21_V_per_m2": 0.32, "asymmetry": 0.28, "Vzz_axis": "at 22° to its shortest bond (to Sc)", "isotope": "63Cu", "quadrupole_coupling_size_MHz": 1.71, "highest_NQR_line_MHz": 0.865}, "Sc1": {"Vzz_1e21_V_per_m2": -1.95, "asymmetry": 0.02, "isotope": "45Sc", "quadrupole_coupling_size_MHz": 10.4, "highest_NQR_line_MHz": 2.22}, "Sc2": {"Vzz_1e21_V_per_m2": -2.01, "asymmetry": 0.06, "isotope": "45Sc", "quadrupole_coupling_size_MHz": 10.7, "highest_NQR_line_MHz": 2.3}, "S1": {"Vzz_1e21_V_per_m2": 1.26, "asymmetry": 0.66, "isotope": "33S", "quadrupole_coupling_size_MHz": 2.12, "highest_NQR_line_MHz": 1.14}, "S2": {"Vzz_1e21_V_per_m2": 0.35, "asymmetry": 0.31, "isotope": "33S", "quadrupole_coupling_size_MHz": 0.583, "highest_NQR_line_MHz": 0.296}, "S3": {"Vzz_1e21_V_per_m2": -0.76, "asymmetry": 0.29, "isotope": "33S", "quadrupole_coupling_size_MHz": 1.27, "highest_NQR_line_MHz": 0.643}}}, "structure": {"cell": {"a": 6.401, "b": 11.092, "c": 6.4, "beta": 109.44}, "sites": [["Cu", "2a", 0, 0, 0], ["Sc", "4i", 0.2471, 0, 0.7538], ["Sc", "8j", 0.2538, 0.335, 0.7541], ["S", "2d", 0, 0.5, 0.5], ["S", "4g", 0, 0.3341, 0], ["S", "4h", 0, 0.1696, 0.5]], "relaxed_in": "r²SCAN", "starting_structure": "a calculated one from the Alexandria database"}, "ground_state": {"method": "r²SCAN", "program": "dft", "energy_above_hull_meV_per_atom": 16, "magnetic_order": "none"}, "notes_on_the_results": {"notes": ["At Cu, a coarser mesh of k-points changes the gradient by 19%.", "By Löwdin's projections, Cu's d orbitals hold 9.64 electrons, and dxy + dx²−y² − (dxz + dyz)/2 − dz² is 0.00, with z along the axis of Vzz. These counts move charge from anions to cations, so they compare only between sites with like neighbours, and to about 0.03 electron. A positive imbalance makes Vzz more positive, but uneven p orbitals, which aren't counted, often outweigh it.", "At Sc1, Sc2, S1, S2 and S3, a coarser mesh of k-points may change the gradient by up to a quarter, or by 0.04 × 10²¹ V/m² where it is small."]}, "run_times": {"this_property": ["r²SCAN single point with electric field gradients, 2 runs (12 atoms): 14 s (8×8×8 k-mesh) and 21 s (10×10×10 k-mesh) on 16 vCPUs (AMD EPYC).", "r²SCAN single point (12 atoms, 8×8×8 k-mesh): 18 s on 16 vCPUs (AMD EPYC).", "Together these used 14 vCPU-minutes."]}}